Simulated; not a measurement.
{"formula": "Cu2ZnSiTe2Se2", "space_group": "Fmm2", "property": "large polarons", "method": {"name": "r²SCAN, by Fröhlich's model and Feynman's solution of it, from the band masses, the Born charges and the vibrations at Γ", "program": "dft", "known_error": "In our tests on six simple semiconductors and halides, the electrons' coupling lay within 20% of the value that follows from measurements in five (listed by Devreese, arXiv:cond-mat/0004497) and was half of it in CuCl (whose measured phonon we took from memory), and holes, edges of d or f bands and compounds of Pb, Bi or Po weren't tested."}, "notes": ["Spin–orbit coupling is left out. Where an edge is made of the levels of Te or Se, other than s levels, it can change that carrier's mass severalfold, and the other values change with the mass.", "Masses are in electron masses, at the polar phonons' energy from each band edge, and α is the Fröhlich coupling. The model leaves out short-range forces, which can trap a carrier whatever its α.", "Here k is in the reciprocal vectors of the cell that is given.", "The remaining notes are on the crystal's structure and ground state.", "r²SCAN puts Cu's and Ag's filled d levels too high, so such a compound's gap is typically 0.6 to 1.1 eV too narrow, and can close."], "caution": "Some of these results are doubtful; see the notes after them.", "structure": {"cell": {"a": 8.094, "b": 8.215, "c": 11.456}, "sites": [["Cu", "8b", 0.25, 0.25, 0], ["Zn", "4a", 0, 0, 0.2297], ["Si", "4a", 0, 0, 0.7298], ["Te", "8c", 0, 0.2421, 0.8653], ["Se", "8d", 0.2351, 0, 0.6103]], "relaxed_in": "r²SCAN", "starting_structure": "a calculated one from the Open Quantum Materials Database"}, "values": {"electron_frohlich_coupling": 0.218, "electron_polaron_binding_meV": 5.7, "electron_polaron_mass_m_e": 0.25, "hole_frohlich_coupling": 0.284, "hole_polaron_binding_meV": 7.4, "hole_polaron_mass_m_e": 0.36, "mean_longitudinal_polar_phonon_meV": 26}, "ground_state": {"method": "r²SCAN", "program": "dft", "energy_above_hull_meV_per_atom": 48, "magnetic_order": "none"}, "notes_on_the_results": {"notes": ["ε∞ is 9.94 and ε₀ is 12.3, and 1/ε∞ − 1/ε₀, as a mean over directions, is 0.0193. The longitudinal polar modes that screen most lie between 18 and 46 meV.", "Electrons, at the zone-boundary point k = (1, 0, 0): the conductivity mass is 0.24, and α uses ⟨√m⟩² = 0.24. Summed over the polar modes, α is 0.22, and with a mean phonon of 26 meV the length √(ħ/2mω) is 24.7 Å. The polaron is bound by 5.7 meV, and its mass is 0.25. Another valley at Γ, 0.13 eV further from the gap, is left out.", "Holes, at Γ: the conductivity mass is 0.33, and α uses ⟨√m⟩² = 0.46. Summed over the polar modes, α is 0.28, and with a mean phonon of 26 meV the length √(ħ/2mω) is 17.9 Å. The polaron is bound by 7.4 meV, and its mass is 0.36. With the band's anisotropy, the coupling adds to the polaron's mass, to first order, as α = 0.49 would in a round band. By direction and band, the masses run from about 0.095 to 5.9 or more, so one mass stands for them only roughly. Another valley at the zone-boundary point k = (1, 0, 0), 0.10 eV further from the gap, is left out.", "Each band within 0.12 eV of an edge is calculated out to 0.4 Å⁻¹ from it, and interpolated smoothly between the calculated directions. The conductivity mass is from the carriers' mean squared speed in those bands, by Boltzmann's weights. Their kT is set to two fifths of the phonons' energy, so that a parabolic band's current would be carried at that energy.", "For the coupling and the range of masses, a band is taken as a parabola in each direction, which understates α and the polaron's mass where it flattens further out. Where it doesn't reach the phonons' energy, the parabola is fitted where it comes nearest to that, and is rough. In the coupling, a split-off band counts by its Boltzmann factor at 300 K, or is left out if it's over 0.04 eV away and flat in some direction. A polaron's mass is the conductivity mass times the factor that Feynman's whole solution gives for the ellipsoid that best fits its band.", "With so narrow a calculated gap, ε∞ and a light band's mass can be far off, and the polarons' values with them."]}, "run_times": {"this_property": ["r²SCAN DFPT Γ-point phonons, permittivity and Born charges with their ground state (8 atoms, 200 k-points, further k-points of its own for the field's response): 2.0 min on 16 vCPUs (AMD EPYC).", "r²SCAN single point with band energies, 6 runs (8 atoms, 128 k-points): from 13 s (bands at 4 k-points) to 28 s (bands at 56 k-points) on 4 vCPUs (AMD EPYC), summing to 1.8 min.", "Together these used 40 vCPU-minutes."]}}